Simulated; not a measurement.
{"formula": "Y3Au7Ge4", "space_group": "C2/m", "property": "plasma frequency and Fermi velocity", "method": {"name": "r²SCAN", "program": "The DFT code and BoltzTraP2 26.3.1", "known_error": "In our tests on 28 metals, its plasma frequencies missed the measured ones by 13% in the median and were mostly too high, most of all in the magnets Fe and FeSn, at 1.7 and 2.6 times the measured."}, "notes": ["BoltzTraP2 interpolated the bands from 565 irreducible k-points. The sums over the Fermi surface are at 300 K, without spin–orbit coupling. The plasma frequency is Drude's, unscreened. All electrons are taken to have one mean free path λ, which isn't calculated. Correlations that make electrons heavier are left out."], "values": {"plasma_frequency_eV": 3.44, "rms_fermi_velocity_1e5_m_per_s": 5.93, "resistivity_times_mean_free_path_1e-16_ohm_m2": 26.1, "lowest_plasma_frequency_eV": 2.87, "highest_plasma_frequency_eV": 4.15, "resistivity_times_mean_free_path_along_best_axis_1e-16_ohm_m2": 18.4, "resistivity_times_mean_free_path_along_worst_axis_1e-16_ohm_m2": 35.3}, "structure": {"cell": {"a": 16.07, "b": 4.339, "c": 9.74, "beta": 126.42}, "sites": [["Y", "2a", 0, 0, 0], ["Y", "4i", 0.3103, 0, 0.3116], ["Au", "2c", 0, 0, 0.5], ["Au", "4i", 0.1482, 0, 0.4111], ["Au", "4i", 0.3293, 0, 0.9668], ["Au", "4i", 0.4943, 0, 0.6926], ["Ge", "4i", 0.1286, 0, 0.8473], ["Ge", "4i", 0.3345, 0, 0.714]], "relaxed_in": "r²SCAN", "starting_structure": "a calculated one from the Alexandria database"}, "ground_state": {"method": "r²SCAN", "program": "dft", "energy_above_hull_meV_per_atom": 33, "magnetic_order": "none"}, "notes_on_the_results": {"notes": ["The plasma frequency is 4.15 eV along b, 3.15 at 4° from a and 2.87 at 4° from the normal to the ab plane, with a root mean square of 3.44. On their own k-mesh, these sums have 0.25 states per eV and atom at the Fermi level.", "The resistivity times λ is 18.4 × 10⁻¹⁶ Ω m² along b, 31.1 at 10° from the normal to the bc plane and 35.3 at 10° from c, with a harmonic mean of 26.1."]}, "run_times": {"this_property": ["r²SCAN single point with band energies, 5 runs (14 atoms, 160 k-points): from 11 s (bands at 85 k-points) to 80 s (bands at 320 k-points) on 16 vCPUs, summing to 3.2 min.", "BoltzTraP2, band interpolation and Boltzmann transport, 3 runs (14 atoms, 6 bands): from 4 s (85 irreducible k-points) to 5 s (565 irreducible k-points) on 4 vCPUs (AMD EPYC), summing to 14 s.", "Together these used 52 vCPU-minutes."]}}